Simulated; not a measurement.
{"formula": "CaCuScTeS2", "space_group": "Cmcm", "property": "band gap", "method": {"name": "HSE06, without phonons or spin–orbit coupling, but for the values that name the coupling", "program": "dft", "known_error": "In our tests on 80 compounds of Cu or Ag, HSE06 missed the measured gap by 0.35 eV on average, and was usually too narrow."}, "notes": ["The change that spin–orbit coupling makes to the gap is from HSE06 made self-consistent with it.", "Coordinates of k are in the reciprocal axes of the conventional cell."], "values": {"band_gap_eV": 0.84, "gap_type": "direct", "valence_top_at": "zone-boundary point k = (0, 1, 0)", "conduction_bottom_at": "zone-boundary point k = (0, 1, 0)", "least_direct_gap_eV": 0.84, "band_gap_with_spin_orbit_eV": 0.78, "least_direct_gap_with_spin_orbit_eV": 0.78}, "structure": {"cell": {"a": 3.835, "b": 13.493, "c": 10.493}, "sites": [["Ca", "4c", 0, 0.2046, 0.25], ["Cu", "4c", 0, 0.5184, 0.25], ["Sc", "4a", 0, 0, 0], ["Te", "4c", 0, 0.892, 0.25], ["S", "8f", 0, 0.3813, 0.5752]], "relaxed_in": "r²SCAN", "starting_structure": "a calculated one from the Open Quantum Materials Database"}, "ground_state": {"method": "r²SCAN", "program": "dft", "energy_above_hull_meV_per_atom": 92, "band_gap_eV": 0.34, "band_gap_with_spin_orbit_eV": 0.3, "magnetic_order": "none"}, "notes_on_the_results": {"notes": ["The coupling changes the ground state's gap by at most a third, and on average narrows its direct gaps by under a third of the least one, so the bands are taken not to be inverted by it."]}, "run_times": {"this_property": ["HSE06 single point with band energies, 3 runs (12 atoms): from 16 s (20 k-points, bands at 4 k-points) to 32 s (81 k-points, bands at 5 k-points) on 16 vCPUs (AMD EPYC), summing to 68 s.", "HSE06 single point, 3 runs (12 atoms): from 11 s (20 k-points) to 26 s (81 k-points) on 16 vCPUs (AMD EPYC), summing to 56 s.", "HSE06+SOC single point (12 atoms, 48 k-points): 2.5 min on 16 vCPUs (AMD EPYC).", "Together these used 74 vCPU-minutes."]}}